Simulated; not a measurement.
{"what": "Modifying a surface, as before an etch: added H, on bare Rh(100)", "coverage": "32 H atoms in the cell, which is 27.9 per nm², or 2 for each (1×1) cell of the unreconstructed face", "series": "The coverage changes, through 1, 4, 8, 12, 16, 24 and 32 in the cell.", "method": "Plane-wave PAW DFT in our DFT code, with a smooth cutoff centred on 570 eV, a Γ-centred 3×3 mesh, a dipole correction, and Gaussian smearing of 0.2 eV, extrapolated to zero. Slabs and gases were relaxed in r²SCAN+rVV10. RPBE and rev-vdW-DF2 are single points on the r²SCAN+rVV10 structures and lattice, and of those only rev-vdW-DF2 has dispersion. The cell keeps the untreated lattice, so a modified layer can be strained. Energies have no zero-point, thermal or spin–orbit terms, and none is a barrier. Each slab's energy had a search for lower electronic states, spin-polarised ones included. Each gas is the lowest of a few shapes, in each functional's own lowest spin, which needn't be the measured ground state.", "starting_surface": "Rh₈₀, over 114.8 Å². The slab was cut from the bulk crystal, with 5 atomic layers. The lowest 2 are held at the bulk's places.", "search": "Basin hopping with short anneals, on the learned potentials PET-MAD-XS and PET-MAD-S (1.6), which have no spin, tried 31,379 structures, with the added atoms on the surface, in its bonds and beneath it. The lowest structures with other added elements were also tried here, first on a learned potential. The surface's own atoms could move, but none was added or lost. A structure didn't count if a molecule had come off (but for a hydride that hydrogen bonds hold), if two like added atoms had bonded, if one lay among the held atoms, or if it stood over 6 Å above the starting top. DFT calculated 16 of them and relaxed 2, with PET-MAD-S choosing the optimiser's steps. DFT ranked them without spin, apart from the few that had a search for lower states. The lowest in this cell needn't be the real surface's form, nor one that it can reach.", "known_errors": "This kind's check against measurements passed for structures, and missed for energies and levels. In r²SCAN+rVV10, 25 bond lengths of adatoms on metals, Si and Ge were off by a mean 1.3% (0.03 Å), and the commonest site was right in all 30 layers, though for I on Ni(100) the lowest structure was a rebuilt one, and not the measured overlayer. It overbound H, O, Cl and I on metals by a mean 12% of the bond to the free atom (0.41 eV in 14 cases, against a mark of 8%), and by 28% in the four with a halogen. On those 14, rev-vdW-DF2 erred by 12% and RPBE by 5%. They take the lowest calculated coverage, which can be below the measured one. In r²SCAN+rVV10, eight changes of a work function, ionisation energy or electron affinity were off by a mean 38% (0.51 eV, against a mark of 25%), and 11 of 12 measured signs were right. The largest error was 87% (2.6 eV), for O on diamond, where the search found a rebuilt layer that the real surface needn't have. Against nine measured enthalpies of reactions among main-group gases, the bare electronic energies were off by a mean 2% (0.16 eV) in r²SCAN+rVV10, 8% in RPBE, 5% in rev-vdW-DF2 and 2% in HSE06. Against four of tungsten's fluorides, which also lack spin–orbit coupling, r²SCAN+rVV10 overbound by a mean 7% (0.9 eV). Removal energies haven't been checked against measurements, and aren't etch rates. They can jump by several eV between coverages, with how well the hole heals. Of about 1,600 whose remaining atoms another calculation also reached, a fifth were over 10% lower with the rest in its lowest known form. RPBE's removal energies can be far below the others'. In one test each on Si, TiN and HfO₂, relaxing the slabs in RPBE at its own volume raised them by 1, 5 and 19% (up to 0.65 eV), which closed under a fifth of that difference. A second search, twice as hard and from another seed, ended over 0.05 eV a cell above or below the first in 3 of 78 plain overlayers, and in 33 of 76 rebuilt layers. Those 33 differed by a median 3% of the mean reaction energy (0.04 eV), and four by over 10%. On the same structures and one k-point, VASP differed from our DFT code by a mean 0.7% in both 173 reaction energies (0.01 eV) and 100 removal energies (0.03 eV).", "doubts": ["Some of these results are doubtful; see the notes after them."], "lowest_structure_in_r²SCAN+rVV10": "The added atoms lie on the surface, and break none of its back bonds.", "reaction_energies_eV (negative is downhill)": [{"reaction": "1/2 H₂(g) → H(surface)", "mean_from_the_starting_surface": {"r²SCAN+rVV10": -0.47, "RPBE": -0.19, "rev-vdW-DF2": -0.36}, "methods_on_its_sign": "they agree", "mean_from_24_to_32_in_the_cell": {"r²SCAN+rVV10": -0.25, "RPBE": 0.02, "rev-vdW-DF2": -0.13}}, {"reaction": "H(g) → H(surface)", "mean_from_the_starting_surface": {"r²SCAN+rVV10": -2.81, "RPBE": -2.48, "rev-vdW-DF2": -2.79}, "methods_on_its_sign": "they agree"}], "taking_off_an_atom": {"about": "The energy to take one atom of the surface into the gas, alone or with ligands from within 5 Å. PET-MAD-S ranked up to 12 unlike atoms that have enough within that reach, mostly with only their own and the nearest others, and DFT relaxed what the easiest of those left behind. That had no further search, so each value is an upper bound on its reaction's energy in this cell. A lone atom was taken from a modified site. Bonds and moves are net changes, since a like atom can drop into the hole. Only these products were tried.", "from_this_surface": [{"leaves_as": "Rh(g)", "its_unpaired_electrons_in_r²SCAN+rVV10": 3, "energy_eV": {"r²SCAN+rVV10": 7.8, "RPBE": 6.63, "rev-vdW-DF2": 7.9}, "methods_on_the_sign": "they agree", "bonds_cut": {"Rh–Rh": 8, "Rh–H": 4}, "atoms_tried": 1, "largest_move_of_the_rest_Å": 0.3, "doubts": ["Some of these results are doubtful; see the notes after them."], "notes_on_the_results": {"doubts": ["It's magnetic in r²SCAN+rVV10 (14.0 μB over all atoms) but hardly or not at all in RPBE, so that may be r²SCAN's known excess of magnetism."]}}], "from_the_starting_surface": [{"leaves_as": "Rh(g)", "its_unpaired_electrons_in_r²SCAN+rVV10": 3, "energy_eV": {"r²SCAN+rVV10": 6.48, "RPBE": 5.55, "rev-vdW-DF2": 6.83}, "methods_on_the_sign": "they agree", "bonds_cut": {"Rh–Rh": 8}, "atoms_tried": 1, "largest_move_of_the_rest_Å": 0.04, "doubts": ["Some of these results are doubtful; see the notes after them."], "notes_on_the_results": {"doubts": ["In r²SCAN+rVV10 the program warned of: unconfirmed nonmagnetic state."]}}]}, "the_modified_layer": {"about": "All in r²SCAN+rVV10, as means over each group. For the surface's own atoms, two numbers are the values before and after the modification. Bonds are judged by distance. A back bond joins two of the starting surface's atoms, other than H and terminal groups, and counts as broken once it's 25% longer or another atom has gone into it. ICOHP (more negative for a stronger covalent bond, and not a bond energy) and the bond order ICOBI come from our DFT code's own, still provisional projection, and compare only between bonds of the same elements. Bader's charges are left out where their basins are in doubt. Löwdin's depend on the projection, and show only trends.", "added_atoms": [{"atoms": "32 H, bonded to 2 Rh", "height_over_those_Å": 1.07, "Bader_charge_e": -0.05, "Löwdin_charge_e": -0.07, "H–Rh": {"length_Å": 1.711, "ICOHP_eV": -2.07, "ICOBI": 0.32}}], "lowest_and_highest_added_atom_over_the_starting_top_Å": [1.17, 1.17], "mean_distance_to_the_nearest_like_added_atom_Å": {"H": 1.89}, "the_surface's_atoms": [{"atoms": "16 Rh, bonded to 4 H of the added atoms", "rise_Å": 0.1, "Bader_charge_e": [-0.04, 0.12], "change_of_Löwdin_charge_e": 0.17, "back_bonds_an_atom": {"before": 8.0, "kept": 8.0}, "kept_back_bonds": {"to": "Rh", "length_Å": [2.65, 2.695], "ICOHP_eV": [-1.33, -1.05], "ICOBI": [0.267, 0.187]}}], "broken_back_bonds_in_the_cell": 0, "the_cell's_net_and_summed_absolute_moments_μB": {"after": [13.09, 14.1], "note": "13.3 of that last sum lies on the held atoms at the slab's back, and not in the modified layer."}}, "levels_eV": {"work_function_before_and_after": {"r²SCAN+rVV10": [5.2, 4.98], "RPBE": [4.92, 4.74], "rev-vdW-DF2": [5.38, 5.03]}, "its_change": {"r²SCAN+rVV10": -0.22, "RPBE": -0.19, "rev-vdW-DF2": -0.35}}, "other_structures": {"others_that_r²SCAN+rVV10_relaxed_to_within_0.01_to_0.2_eV_a_cell": 0, "some_with_other_sites_or_bonds (which needn't be the next lowest)": [{"r²SCAN+rVV10_energy_above_this_one_eV_a_cell": 0.48, "added_atoms": "31 H bonded to 2 Rh; 1 H bonded to 6 Rh, with at least one of those over 0.6 Å above it. Broken bonds of the surface's own: 0."}]}, "structure": {"about": "Relaxed in r²SCAN+rVV10, in Cartesian Å, and without its 32 deepest atoms.", "cell": [[10.714, 0.0, 0.0], [0.0, 10.714, 0.0], [0.0, 0.0, 27.0]], "added": ["H 8.03 6.69 10.68", "H 10.71 9.37 10.68", "H 8.03 1.34 10.68", "H 1.34 0.00 10.68", "H 10.71 6.69 10.68", "H 1.34 2.68 10.68", "H 2.68 4.02 10.68", "H 1.34 5.36 10.68", "H 10.71 1.34 10.68", "H 2.68 6.69 10.68", "H 5.36 4.02 10.68", "H 5.36 9.37 10.68", "H 2.68 1.34 10.68", "H 6.70 0.00 10.68", "H 5.36 6.69 10.68", "H 6.70 2.68 10.68", "H 8.03 4.02 10.68", "H 8.03 9.37 10.68", "H 6.70 5.36 10.68", "H 6.70 8.04 10.68", "H 5.36 1.34 10.68", "H 2.68 9.37 10.68", "H 1.34 8.04 10.68", "H 9.38 0.00 10.68", "H 9.38 2.68 10.68", "H 10.71 4.02 10.68", "H 9.38 5.36 10.68", "H 9.38 8.04 10.68", "H 4.02 0.00 10.68", "H 4.02 2.68 10.68", "H 4.02 5.36 10.68", "H 4.02 8.04 10.68"], "others": ["Rh 6.70 6.70 9.61", "Rh 6.70 9.37 9.61", "Rh 1.34 6.70 9.61", "Rh 1.34 1.34 9.61", "Rh 4.02 4.02 9.61", "Rh 6.70 1.34 9.61", "Rh 6.70 4.02 9.61", "Rh 9.38 6.70 9.61", "Rh 9.38 9.37 9.61", "Rh 9.38 1.34 9.61", "Rh 9.38 4.02 9.61", "Rh 1.34 9.37 9.61", "Rh 1.34 4.02 9.61", "Rh 4.02 6.70 9.61", "Rh 4.02 9.37 9.61", "Rh 4.02 1.34 9.61", "Rh 5.36 5.36 7.67", "Rh 5.36 8.04 7.67", "Rh 5.36 10.71 7.67", "Rh 5.36 2.68 7.67", "Rh 8.04 5.36 7.67", "Rh 8.04 8.04 7.67", "Rh 8.04 10.71 7.67", "Rh 8.04 2.68 7.67", "Rh 0.00 5.36 7.67", "Rh 0.00 8.04 7.67", "Rh 0.00 10.71 7.67", "Rh 0.00 2.68 7.67", "Rh 2.68 5.36 7.67", "Rh 2.68 8.04 7.67", "Rh 2.68 10.71 7.67", "Rh 2.68 2.68 7.67", "Rh 4.02 6.70 5.78", "Rh 4.02 9.37 5.78", "Rh 4.02 1.34 5.78", "Rh 6.70 4.02 5.78", "Rh 6.70 6.70 5.78", "Rh 6.70 9.37 5.78", "Rh 6.70 1.34 5.78", "Rh 9.37 6.70 5.78", "Rh 9.37 9.37 5.78", "Rh 9.37 1.34 5.78", "Rh 1.34 4.02 5.78", "Rh 1.34 6.70 5.78", "Rh 1.34 9.37 5.78", "Rh 1.34 1.34 5.78", "Rh 4.02 4.02 5.78", "Rh 9.37 4.02 5.78"]}, "notes_on_the_results": {"doubts": ["It's magnetic in r²SCAN+rVV10 (14.1 μB over all atoms) but hardly or not at all in RPBE, so that may be r²SCAN's known excess of magnetism.", "Of the starting surface: In r²SCAN+rVV10 the program warned of: unconfirmed nonmagnetic state."]}, "run_times": ["r²SCAN+rVV10 relaxation of the starting surface in our DFT code, with other functionals' single points (80 atoms): 3,024 s on 16 vCPUs (AMD EPYC).", "r²SCAN+rVV10 relaxations of a gas in our DFT code, with other functionals' single points, 3 runs (1 to 2 atoms): 29 to 394 s each on 8 vCPUs (AMD EPYC).", "relaxations with the treatment undone, on the learned potential PET-MAD-S (1.6): 12 s on 32 vCPUs (Intel Xeon).", "r²SCAN+rVV10 relaxations of the surfaces that products leave behind, in our DFT code, with other functionals' single points, 2 runs (79 to 111 atoms): 1,570 to 3,798 s each on 32 vCPUs (AMD EPYC, Intel Xeon).", "basin hopping on the learned potentials PET-MAD-XS and PET-MAD-S (1.6), 2 runs (112 atoms): 2,290 to 2,757 s each on 16 vCPUs (Intel Xeon).", "r²SCAN+rVV10 relaxations of a coverage's candidates in our DFT code, with other functionals' single points (112 atoms): 9,743 s on 32 vCPUs (Intel Xeon).", "relaxations with a learned potential, and not DFT (112 atoms): 3 s on one shared H100."]}